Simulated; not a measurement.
{"property": "capture of carriers at a defect's level", "host": "Hf₀.₅Zr₀.₅O₂ in hafnia's polar orthorhombic form, with Hf and Zr in alternate (001) planes", "formula": "HfZrO4", "space_group": "Pc", "defect": "Sc on a site of Hf next to Y on a site of Hf", "symbol": "Sc_Hf–Y_Hf", "level": "(0/-1)", "series": ["Capture at the levels of Sc_Hf–Y_Hf in Hf₀.₅Zr₀.₅O₂ in hafnia's polar orthorhombic form, with Hf and Zr in alternate (001) planes", "Capture at the (0/-1) level of Sc_Hf in Hf₀.₅Zr₀.₅O₂ in hafnia's polar orthorhombic form, with Hf and Zr in alternate (001) planes, alone and with a neighbouring defect", "Capture at the (0/-1) level of Y_Hf in Hf₀.₅Zr₀.₅O₂ in hafnia's polar orthorhombic form, with Hf and Zr in alternate (001) planes, alone and with a neighbouring defect"], "method": "Every value is calculated by DFT, and not measured, in our plane-wave PAW DFT code. Each is under its method's name: the screened hybrid HSE06; DD-r²SCAN, which is r²SCAN with a share of 1/ε∞ = 0.205 of unscreened exact exchange; the middle-range hybrid HISS; or plain r²SCAN, whose gap is too narrow. The cell has 144 sites, on r²SCAN's lattice, with one mean-value k-point and smooth cutoffs centred on 510 eV (HSE06 and HISS) and 540 eV (DD-r²SCAN and r²SCAN). Each charge's start came from a search of many sites, shapes and spins in r²SCAN and HSE06, on an earlier build. HSE06 relaxed those starts. To find two states that a downhill path joins, one charge's structure is then given the other charge and relaxed. Each method relaxed both states at those spins, and followed each along the line through the minima, with closed shells kept unpolarised. Lower electronic states were searched for at both minima's structures, and not at the other points. The points take a looser SCF tolerance than the default, which moved a test's energy by under 0.2 meV. Where the carrier leaves its orbital on the defect, the difference of the two curves is extended as a straight line. Levels have Kumagai and Oba's correction (Phys. Rev. B 89, 195205), and count from that method's own band edges. The ions beyond the cell are added, as a second vibration that a point charge displaces, to the relaxation energies, Huang–Rhys factors, light, barriers and cross-sections. Cross-sections follow Alkauskas, Yan and Van de Walle (Phys. Rev. B 90, 075202), on each method's anharmonic curves. All take HSE06's electron–phonon coupling with the bands within 26 meV of the edge, uncorrected for the cell's charge, and a point charge's Sommerfeld factor at HSE06's harmonic mean mass. That analysis is by our own code. There is no spin–orbit coupling, dispersion term, vibrational entropy or narrowing of the gap by vibrations.", "lab_check": {"result": "This kind missed most of the marks that were set before it was compared with measurements. Only its levels passed. The figures are HSE06's, mostly for Si, Ge and GaN, and no gate oxide or silicon nitride was checked.", "levels": "Passed in HSE06 and DD-r²SCAN, and missed in the other two. 55 of 57 were found, and missed by 0.13 eV on average (10% of the gap), and by up to 0.67. DD-r²SCAN's missed by 0.13, HISS's by 0.18 and r²SCAN's by 0.28. Differences within a host missed by 0.14 eV, which is 90% of their mean size, though those over 0.2 eV had the right sign in 93% of pairs. The only three in oxides (Ga₂O₃ and ZnO) were all about 0.4 eV too shallow (34 to 71% of their depth). HSE06's gaps of GaN and AlN are 8% too narrow, and the other hybrids' 5 to 16% too wide. Oxides' gaps may be further off.", "relaxation_energies": "Missed. 20 were too large by 0.17 eV on average (53% of the measured mean), as an offset and not a factor, and the other hybrids' were larger still. In GaN about 0.07 eV of that comes from how the measured ones are defined. Changes within a host were good to 28%, and those over 0.1 eV had the right sign in 96% of pairs. Ten phonon energies were 37% too low, largely as they leave out the ions beyond the cell.", "light": "Missed. All 16 energies were too low, by 0.45 eV on average (17%; DD-r²SCAN's missed by 12% and HISS's by 11%) and by up to 1.3 in ZnO, though changes over 0.2 eV within a host all had the right sign. Ten widths in GaN were within 11% on average, but their order was unreliable.", "cross_sections": "Missed badly. 30 of 44 got a value. The 16 that release under three times their relaxation energy were off by a median factor of 10, and by up to 10⁵. The other 14 were off by a median factor of about 6,000, and by up to 10¹⁰ or more, nearly all too low, as were all 7 at attractive centres.", "barriers": "Missed. The cross-sections' own had a value for only 11, which missed by 0.02 eV on average, or as much as their size. Of the 16 classical barriers on the curves, 8 were under 0.1 eV, and the rest were 0.12 to 2.3 eV. So a high barrier or a small cross-section here doesn't show that the real capture is slow."}, "known_error": "A random sample, of 69 levels of 25 defects, was repeated in HSE06 in a cell about twice as large, at one k-point. In gaps over 2 eV the levels moved by 0.3% of the gap on average, the relaxation energies by 1.5% of their mean and the barriers by 5% of theirs. In narrower gaps those were 1.3%, 7% and 27%, the last mostly in a few cases. Cross-sections typically moved under twofold, but at worst by over 10⁵ (in Ge). By the later, fuller set of those repeats, about one in nine distances between the minima, and one in seven Huang–Rhys factors, moved by 10% or more. Searching 26 crossings in all coordinates changed their barriers by about 20% of their mean, and lowered 5 by over 0.1 eV. In a small cell, VASP's HSE06 repeated 172 sums of the two relaxation energies to 0.3% of their mean in the wider gaps, and to 0.5% in the narrower. In one more it ended in another electronic state, and was 55% higher. A barrier that rests on an extended curve is rough. Searching 61 defects again, with three times the random moves, found a lower state at 7 of their 183 stable charges (4%).", "definitions": "Q is the mass-weighted distance along the straight line from the higher charge's minimum (x = 0) to the lower's (x = 1). A charge's relaxation energy is its energy at the other's structure above its own minimum. Its phonon energy is from the cell's curvature along Q about that minimum, and its Huang–Rhys factor counts the phonons in its relaxation. A barrier on the curves is the least classical energy at which the two states meet, with the carrier at its band's edge. Tunnelling or a crossing off the line can make a real activation energy far lower, and a repulsive centre's field adds to it. Marcus's is (released − λ)²/4λ, for the mean relaxation energy λ, where the two are within twofold. A capture is inverted if it releases more than the final charge's relaxation energy. Light's energies are vertical ones, between the level and that band's edge. They're given where they lie in the gap and both charges keep the carrier on the defect, and don't show that it glows. A width is at half height, for a Gaussian. It takes one vibration along the line for all those in the cell, and so is narrower than they would give wherever soft and stiff ones both take part. A cross-section is for direct capture by many phonons alone, into one final structure, and is the coefficient over √(3kT/m), with the density-of-states mass. It leaves out capture through excited or hydrogen-like states, other vibrations, Auger capture and light, so a real one can be far larger. The carrier is taken to be in its band, though many oxides trap holes by themselves. A host's atom between the sites, with an empty site beside it, has sometimes just swung aside by about 1 Å, with its bonds whole. A small v is a vacancy.", "notes_with_values_in_HSE06_unless_they_name_another_method": ["In this host HSE06 traps a hole with no defect, about 0.35 eV from its band's edge. So a defect binds one only by as much as its level is deeper than that.", "Some of these results are doubtful; see the notes after them."], "band_gap_eV": {"HSE06": 5.62, "DD-r²SCAN": 6.33, "HISS": 6.49, "r²SCAN": 4.47}, "level_above_valence_band_eV": {"HSE06": 1.56, "DD-r²SCAN": 1.65, "HISS": 2.01, "r²SCAN": 0.49}, "distance_between_the_minima_u½Å": {"HSE06": 4.97, "DD-r²SCAN": 5.0, "HISS": 5.09, "r²SCAN": 3.91}, "longest_move_of_an_atom_Å": {"HSE06": 0.79, "DD-r²SCAN": 0.79, "HISS": 0.82, "r²SCAN": 0.62}, "part_of_each_relaxation_energy_from_ions_beyond_the_cell_eV": 0.29, "states": [{"charge": 0, "net_spin_μB": 0, "structure_in_HSE06": "One Y lies on a 7-fold site of Hf, with 7 O at 2.14 to 3.07 Å. One Sc lies 0.30 Å from a 7-fold site of Hf, with 7 O at 2.00 to 2.26 Å. Those two atoms are 4.03 Å apart. Of the host's other atoms, these have drawn together: O–O from 2.72 to 1.46 Å.", "relaxation_is_a_rough_one_from_an_extended_curve_in": "HSE06, DD-r²SCAN and r²SCAN", "relaxation_energy_eV": {"HSE06": 2.69, "DD-r²SCAN": 2.77, "HISS": 3.54, "r²SCAN": 1.61}, "phonon_energy_meV": {"HSE06": 83, "DD-r²SCAN": 83, "HISS": 91, "r²SCAN": 76}, "Huang_Rhys_factor": {"HSE06": 32.0, "DD-r²SCAN": 33.0, "HISS": 39.0, "r²SCAN": 21.0}}, {"charge": -1, "net_spin_μB": 1, "structure_in_HSE06": "One Y lies on a 7-fold site of Hf, with 7 O at 2.15 to 2.37 Å. One Sc lies on a 7-fold site of Hf, with 7 O at 2.10 to 2.32 Å. Those two atoms are 3.98 Å apart.", "relaxation_energy_eV": {"HSE06": 4.06, "DD-r²SCAN": 4.31, "HISS": 4.59, "r²SCAN": 3.87}, "phonon_energy_meV": {"HSE06": 30, "DD-r²SCAN": 33, "HISS": 36, "r²SCAN": 32}, "Huang_Rhys_factor": {"HSE06": 130.0, "DD-r²SCAN": 130.0, "HISS": 120.0, "r²SCAN": 120.0}}], "electron_capture": {"reaction": "Sc_Hf–Y_Hf(0) + e⁻ → Sc_Hf–Y_Hf(-1)", "centre": "neutral", "energy_released_eV": {"HSE06": 4.06, "DD-r²SCAN": 4.68, "HISS": 4.48, "r²SCAN": 3.98}, "barrier_rests_on_an_extended_curve_in": "HSE06, DD-r²SCAN and HISS", "barrier_on_the_curves_eV": {"HSE06": 0.0, "DD-r²SCAN": "0.0 to 0.1, by where the extension begins", "HISS": 0.01, "r²SCAN": 0.0}, "Marcus's_barrier_eV": {"HSE06": 0.03, "DD-r²SCAN": 0.09, "HISS": 0.01}, "emitted_light_eV": {"DD-r²SCAN": 0.37, "r²SCAN": 0.11}, "no_cross_section": "No usable electron–phonon coupling was obtained."}, "hole_capture": {"reaction": "Sc_Hf–Y_Hf(-1) + h⁺ → Sc_Hf–Y_Hf(0)", "centre": "attractive", "energy_released_eV": {"HSE06": 1.56, "DD-r²SCAN": 1.65, "HISS": 2.01, "r²SCAN": 0.49}, "Marcus's_barrier_eV": {"HSE06": 0.24, "DD-r²SCAN": 0.25, "HISS": 0.26}, "absorbed_light_that_frees_the_carrier_eV": {"DD-r²SCAN": 5.97, "r²SCAN": 4.36}, "doubts_on_the_cross_section": "The coupling was taken at a minimum beyond the stretch over which the curves follow one orbital, so it may be another orbital's. An attractive centre often captures much faster through its hydrogen-like states.", "direct_multiphonon_cross_section_at_300_K_cm²": {"HSE06": 2.2e-19, "DD-r²SCAN": 2e-19, "HISS": 4.3e-21, "r²SCAN": 2.3e-21}, "its_range_among_the_hybrids_in_decades": 1.7, "in_HSE06": {"coupling_eV_per_u½Å": 0.02, "coupling_taken_at": "Sc_Hf–Y_Hf(0)", "Sommerfeld_factor_at_300_K": 9.0, "coefficient_at_300_K_cm³_per_s": 1.6e-12, "cross_section_cm²": {"150 K": 5.7e-23, "450 K": 6.2e-18}, "its_activation_energy_near_300_K_eV": 0.25}}, "agreement_between_methods": {"the_level_lies": {"in the gap's lower half": "HSE06, DD-r²SCAN, HISS and r²SCAN"}, "the_lower_barrier_on_the_curves_is": {"the electron's": "HSE06, HISS and r²SCAN"}, "the_electron's_capture_is": {"not inverted": "HSE06 and HISS", "inverted": "DD-r²SCAN and r²SCAN"}, "the_hole's_capture_is": {"not inverted": "HSE06, DD-r²SCAN, HISS and r²SCAN"}, "range_of_λ_among_the_hybrids_as_percent_of_its_mean": 19}, "atoms_in_HSE06": {"orbital_that_takes_the_carrier": "By Löwdin's projections at x = 0.43 and one k-point, which can make like atoms differ, it has 45% on O2 (mostly p) and 38% on O9 (mostly p), and 2% on the half of the atoms that is furthest from the defect.", "bonds_and_near_distances_that_change_most_Å_from_0_to_-1": ["O9–O2 1.457 → 2.596", "O2–Y1 3.093 → 2.371", "O9–Zr2 2.930 → 3.272", "Zr1–O9 2.413 → 2.122", "O9–Hf1 2.201 → 2.028", "O13–Hf1 2.129 → 2.253"], "columns": "atom | place at x = 0, in Å from the defect's middle | move to x = 1, in Å | moments at x = 0 and 1, in μB | Bader charges likewise", "nearest_atoms": ["Y1 | -1.36 1.48 -0.04 | 0.03 0.00 -0.03 | 0.00 0.01 | 2.26 2.27", "Sc1 | 1.36 -1.48 0.04 | 0.09 0.12 -0.09 | 0.00 0.00 | 2.15 2.17", "O1 | -0.05 -2.29 1.21 | 0.03 0.04 -0.04 | 0.00 0.00 | -1.37 -1.38", "O2 | 1.35 0.31 -0.95 | -0.79 0.04 0.02 | 0.00 0.78 | -0.73 -0.86", "O3 | 2.64 -2.65 1.19 | 0.01 0.03 -0.01 | 0.00 0.00 | -1.38 -1.38", "O4 | 2.48 -2.59 -1.39 | 0.00 -0.06 0.01 | 0.00 0.00 | -1.40 -1.39", "O5 | -2.73 2.55 1.22 | 0.00 0.00 0.01 | 0.00 0.00 | -1.38 -1.39", "O6 | -2.11 -0.34 -0.88 | -0.04 0.01 -0.02 | 0.00 0.03 | -1.39 -1.38", "O7 | 1.92 -0.27 1.77 | 0.00 0.05 -0.05 | 0.00 0.01 | -1.35 -1.36", "O8 | -0.65 0.41 1.79 | -0.04 0.05 0.07 | 0.00 0.00 | -1.38 -1.36", "O9 | 2.77 -0.01 -0.89 | 0.32 -0.20 0.04 | 0.00 0.06 | -0.78 -1.34", "O10 | -0.10 2.74 -1.42 | -0.04 0.13 -0.01 | 0.00 0.00 | -1.41 -1.40", "O11 | -0.22 -2.25 -1.38 | 0.01 0.00 -0.03 | 0.00 0.02 | -1.39 -1.37", "O12 | 0.02 2.86 1.20 | 0.01 0.00 0.00 | 0.00 0.00 | -1.39 -1.39", "Zr1 | 3.67 -1.27 -2.73 | -0.01 0.06 0.10 | 0.00 0.00 | 2.73 2.74", "Zr2 | 1.15 1.53 -2.78 | -0.08 -0.01 0.03 | 0.00 0.00 | 2.73 2.73", "Hf1 | 4.05 1.61 -0.10 | -0.05 -0.15 -0.03 | 0.00 0.00 | 2.77 2.77", "O13 | 5.25 2.86 1.14 | 0.01 -0.02 0.00 | 0.00 0.00 | -1.39 -1.39"]}, "curves_in_HSE06": {"columns": "x | Q in u½Å | the cell's energy in eV above its own minimum, of Sc_Hf–Y_Hf(0) | of Sc_Hf–Y_Hf(-1). Brackets mark a point that the curve leaves out, as one charge's electrons are changing their state there or before it, and a dash one that wasn't obtained.", "points": ["-0.28 | -1.41 | 2.666 | –", "-0.22 | -1.12 | 1.453 | –", "-0.16 | -0.80 | 0.629 | –", "-0.11 | -0.56 | 0.276 | (4.357)", "0.00 | 0.00 | 0.000 | (3.775)", "0.14 | 0.71 | 0.265 | 2.391", "0.29 | 1.42 | 0.805 | 1.298", "0.43 | 2.13 | 1.378 | 0.652", "0.57 | 2.84 | 1.846 | 0.304", "0.71 | 3.55 | 2.139 | 0.133", "0.86 | 4.26 | 2.280 | 0.043", "1.00 | 4.97 | (2.361) | 0.000", "1.28 | 6.38 | (2.681) | 0.310", "1.39 | 6.90 | (2.937) | 0.611", "1.57 | 7.78 | (3.651) | 1.413", "1.75 | 8.68 | – | 2.621"]}, "host_crystal": {"primitive_cell_Å": ["0.0000 5.0511 0.0000", "-0.0077 0.0000 5.0781", "5.2654 0.0000 -0.0080"], "supercell_matrix": [[-2, 1, -1], [1, -2, -1], [-1, -2, 1]], "nearest_image_Å": 12.5, "means_over_directions_in_r²SCAN": {"optical_permittivity": 4.88, "static_permittivity": 23.6, "mean_longitudinal_optical_phonon_meV": 83}, "masses_of_one_band_and_valley_in_HSE06": {"electron": {"density_of_states": 1.8, "harmonic_mean": 1.8}, "hole": {"density_of_states": 2.5, "harmonic_mean": 1.7}}}, "notes_on_the_results": {"notes_with_values_in_HSE06_unless_they_name_another_method": ["At the other charge's structure Sc_Hf–Y_Hf(0) has a lower electronic state than the one whose values are given: by 1.39 eV in HISS (net spin 2 μB).", "Sc_Hf–Y_Hf(-1) is never the lowest charge (a negative U), by at least 0.29 eV: 0 and -2 are equal at 1.27 eV from the valence band's edge.", "When the search's Sc_Hf–Y_Hf(0), which is 0.48 eV above the lowest, was given an electron, it relaxed to a state 0.21 eV above the lowest Sc_Hf–Y_Hf(-1).", "In HSE06, DD-r²SCAN and HISS the carrier changes its orbital on the defect between the minima. The curves keep to one orbital, so barriers beyond that change are less sure.", "In HSE06, DD-r²SCAN, HISS and r²SCAN an atom moves by over 0.6 Å, so one straight vibration describes the change only roughly."]}, "run_times": ["HSE06 relaxation and search for lower electronic states in our DFT code, 4 runs (144 atoms): 28 to 88 s each on one H100.", "HSE06 in our DFT code: both charges' relaxations, the points of both curves, and the searches for lower electronic states (144 atoms): 289 s on one H100.", "HSE06 relaxation of the perfect supercell, and band edges in the primitive cell, in our DFT code (144 atoms): 24 s on one H200.", "HSE06 electron–phonon couplings with the band edges in our DFT code (144 atoms): 68 s on one H100.", "DD-r²SCAN in our DFT code: both charges' relaxations, the points of both curves, and the searches for lower electronic states (144 atoms): 349 s on one H100.", "DD-r²SCAN relaxation of the perfect supercell, and band edges in the primitive cell, in our DFT code (144 atoms): 24 s on one H200.", "HISS in our DFT code: both charges' relaxations, the points of both curves, and the searches for lower electronic states (144 atoms): 387 s on one H100.", "HISS relaxation of the perfect supercell, and band edges in the primitive cell, in our DFT code (144 atoms): 34 s on one H200.", "r²SCAN in our DFT code: both charges' relaxations, the points of both curves, and the searches for lower electronic states (144 atoms): 1,487 s on 32 vCPUs (AMD EPYC 9755).", "r²SCAN relaxation of the perfect supercell, and band edges in the primitive cell, in our DFT code (144 atoms): 17 s on 32 vCPUs (AMD EPYC)."]}